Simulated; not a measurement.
{"formula": "LaAuS2", "space_group": "P2_1/m", "property": "effective masses", "method": {"name": "r²SCAN+rVV10 without spin–orbit coupling or phonons, as the bare bands' conductivity masses, averaged over each edge's carriers at 300 K", "program": "The DFT code and BoltzTraP2 26.3.1", "known_error": "In our tests against HSE06 with spin–orbit coupling, r²SCAN's mean masses were 8% off for the electrons of 12 semiconductors and 13% off for the holes of nine, which were mostly too light."}, "notes": ["A carrier's mass is the harmonic mean over directions.", "The distance to the next band is the least at one k-point, among the states within 0.1 eV of the edge.", "Spin–orbit coupling on its heavy atoms can change the masses markedly.", "Values are capped at 50 mₑ. A heavier mass is only rough, and the interpolation's noise can make it far too light.", "Coordinates of k are in the reciprocal axes of the conventional cell.", "The remaining notes are on the crystal's structure and ground state.", "The gap in r²SCAN+rVV10 is typically 20 to 30% too narrow, by our tests."], "caution": "The crystal's structure or ground state is in some doubt; see the notes after the results.", "structure": {"cell": {"a": 4.414, "b": 5.676, "c": 8.832, "beta": 88.1}, "sites": [["La", "2e", 0.2339, 0.25, 0.6387], ["Au", "2a", 0, 0, 0], ["S", "2e", 0.7539, 0.25, 0.4249], ["S", "2e", 0.7172, 0.25, 0.8525]], "relaxed_in": "r²SCAN+rVV10", "starting_structure": "a calculated one from the Alexandria database"}, "values": {"electron_mass_mₑ": 0.48, "electron_masses_by_direction_mₑ": {"at 2° from [101]": 0.39, "at 29° from the normal to the bc plane": 0.46, "along b": 0.69}, "electron_density_of_states_mass_mₑ": 0.49, "effective_density_of_conduction_states_at_300_K_per_cm3": 8.5e+18, "conduction_bottom_at": "Γ", "distance_to_the_next_conduction_band_eV": 0.78, "hole_mass_mₑ": 0.63, "hole_masses_by_direction_mₑ": {"along b": 0.24, "along a": 1.9, "normal to the ab plane": "over 50"}, "hole_density_of_states_mass_mₑ": 2.1, "effective_density_of_valence_states_at_300_K_per_cm3": 7.4e+19, "valence_top_at": "zone-boundary point k = (0.5, 0, 0.5)", "distance_to_the_next_valence_band_eV": 0.66}, "ground_state": {"method": "r²SCAN+rVV10", "program": "dft", "energy_above_hull_meV_per_atom": 140, "magnetic_order": "none"}, "notes_on_the_results": {"notes": ["Holes, whose edge lies at the zone-boundary point k = (0.5, 0, 0.5): 0.24 mₑ along b, 1.90 along a and 72 normal to the ab plane, with a harmonic mean of 0.63. Their density-of-states mass, with all bands and valleys, is 2.06 mₑ. At the edge's own wavevector, the next band lies 0.77 eV lower. Among the states within 0.1 eV of the edge, that vertical distance falls to about 0.66 eV.", "The remaining notes are on the crystal's structure and ground state.", "The crystal's relaxation moved far from the starting structure.", "Another structure of this formula, one from Alexandria in space group Pnnm, lies 82 meV per atom below the crystal."]}, "run_times": {"this_property": ["r²SCAN+rVV10 single point with band energies, 2 runs (8 atoms, 40 k-points): 11 s (bands at 37 k-points) and 17 s (bands at 74 k-points) on 4 vCPUs (Intel Xeon).", "r²SCAN+rVV10 single point with band energies, 4 runs (8 atoms, 40 k-points): from 6 s (bands at 256 k-points) to 17 s (bands at 320 k-points) on 16 vCPUs, summing to 43 s.", "BoltzTraP2, band interpolation and Boltzmann transport (8 atoms, 2 bands, 579 irreducible k-points): 20 s on 4 vCPUs (AMD EPYC).", "Together these used 15 vCPU-minutes."]}}